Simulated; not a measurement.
{"formula": "Cs3Pb2I3Br4", "space_group": "Immm", "property": "refractive index and optical absorption", "method": {"name": "r²SCAN with spin–orbit coupling, by independent particles, with the shift that would give HSE06's gap without the coupling, and without excitons, local fields or phonons", "program": "dft", "known_error": "In our tests it missed 15 measured gaps of compounds of Tl, Pb or Bi by 0.4 eV on average, mostly too low, and eight refractive indices were 4% too high."}, "notes": ["Each transition is smeared by 0.1 eV, which limits how well an onset is placed.", "If this is a halide perovskite, its gap with the coupling is far too narrow: in our tests by 0.5 eV with germanium, and in static cubic cells by 1.1 to 2.1 with tin and 1.5 with lead.", "The remaining notes are on the crystal's structure and ground state.", "Without spin–orbit coupling, the gap in r²SCAN+rVV10 of a halide of Tl or Pb is typically about 10% too narrow.", "With spin–orbit coupling a gap in r²SCAN+rVV10 is usually too narrow, so it needn't be nearer the real one than the gap without."], "values": {"refractive_index_at_long_wavelengths": 2.13, "electronic_permittivity": 4.55, "refractive_index_at_589_nm": 2.43, "refractive_index_at_589_nm_by_polarisation": {"along a": 2.27, "along b": 2.74, "along c": 2.26}, "birefringence_at_long_wavelengths": 0.212, "birefringence_at_589_nm": 0.478, "abbe_number": null, "onset_of_direct_absorption_at_1_per_μm_eV": 1.46, "onset_above_band_gap_eV": 0.0, "onset_of_direct_absorption_at_10_per_μm_eV": 2.5, "direct_absorption_at_589_nm_per_μm": 5.2, "efficiency_of_an_ideal_solar_cell_0.5_μm_thick_by_direct_absorption_percent": 30.3}, "structure": {"cell": {"a": 5.888, "b": 6.234, "c": 30.391}, "sites": [["Cs", "2a", 0, 0, 0], ["Cs", "4i", 0, 0, 0.1817], ["Pb", "4i", 0, 0, 0.3931], ["I", "2c", 0.5, 0.5, 0], ["I", "4j", 0.5, 0, 0.0957], ["Br", "4i", 0, 0, 0.2973], ["Br", "4j", 0.5, 0, 0.3939]], "relaxed_in": "r²SCAN+rVV10", "starting_structure": "a calculated one from the Alexandria database"}, "ground_state": {"method": "r²SCAN+rVV10", "program": "dft", "energy_above_hull_meV_per_atom": 54, "magnetic_order": "none"}, "notes_on_the_results": {"notes": ["Every transition is moved up by 0.23 eV, which without the coupling would make the least direct gap 2.38 eV, as in HSE06. The coupling narrows r²SCAN's least direct gap by 0.92 eV, to 1.24 eV, which the shift makes 1.46 eV. It narrows r²SCAN's band gap by 0.92 eV, and the same change turns the 2.38 eV in HSE06 into 1.46 eV.", "Some polarisation reaches 1 per μm at 1.46 eV, and at 1.84 eV all of them do, a spread of 0.38 eV. By axis, it is first reached at 1.46 eV along a, 1.46 eV along b and 1.84 eV along c. In between, the strongest absorption falls back to 1.3 per μm, at 1.74 eV.", "Up to 8 eV, the mean ε₂, smoothed by 0.1 eV, has peaks of 0.75 at 1.6 eV, 3.8 at 3.9 eV and 3.5 at 7.3 eV.", "Light of 589 nm lies above the direct gap, so the index there is the real part of a complex one, which we haven't tested and which can change fast with the wavelength. The mean index doesn't rise from 656 nm to 486, where it is 2.40 and 2.39, so it has no Abbe number.", "Sunlight (AM1.5G) offers 30.3 mA/cm² above the band gap of 1.46 eV, of which a film 500 nm thick on a mirror, with no reflection at its front, absorbs 28.3. With only the radiative loss of a perfect absorber with that gap, a film's efficiency would be 30.3%.", "Without the coupling, by the same functional and shift, absorption would reach 1 per μm at 2.38 eV, which is at its band gap of 2.38 eV; the spread between polarisations would be 0.76 eV; the index at 589 nm would be 2.24; a film's efficiency would be 14.4%."]}, "run_times": {"this_property": ["r²SCAN single point, 2 runs (12 atoms): 13 s (25 k-points) and 20 s (80 k-points) on 4 vCPUs (Intel Xeon).", "r²SCAN single point with band energies (12 atoms, 25 k-points, bands at 42 k-points): 21 s on 16 vCPUs (Intel Xeon).", "r²SCAN single point with band energies (12 atoms, 25 k-points, bands at 10 k-points): 14 s on 4 vCPUs (Intel Xeon).", "HSE06 single point with band energies (12 atoms, 25 k-points, bands at 4 k-points): 23 s on 32 vCPUs (Intel Xeon).", "r²SCAN+SOC single point with band energies (12 atoms, 25 k-points, with a search for the band edges over many further k-points): 21 s on 16 vCPUs (Intel Xeon).", "r²SCAN+SOC single point with independent-particle optics (12 atoms, 25 k-points, 675-point k-mesh for the optics, 316 bands): 12 min on 16 vCPUs (Intel Xeon).", "r²SCAN single point with independent-particle optics (12 atoms, 25 k-points, 675-point k-mesh for the optics, 158 bands): 1.8 min on 16 vCPUs (Intel Xeon).", "r²SCAN single point with independent-particle optics (12 atoms, 35 k-points, 158 bands, k·p interpolation between the k-points): 83 s on 4 vCPUs (Intel Xeon).", "Together these used 4.2 vCPU-hours."]}}